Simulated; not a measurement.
{"formula": "Y4Pd15Sn", "space_group": "P4/mmm", "property": "optical response and colour of a metal", "method": {"name": "r²SCAN", "program": "dft", "known_error": "In our tests on 21 metals, its reflectance near 633 nm missed the measured one by 4 percentage points in the median, but by 19 to 28 in copper, TiN and AuAl₂, and in an earlier test by 38 in VN."}, "notes": ["The spectrum is that of independent particles, without local fields or spin–orbit coupling. The free electrons' damping isn't calculated, but taken as 0.1 eV. The transitions between bands are smeared by 0.1 eV, and their lifetimes, which would smooth peaks and dips, are left out.", "A reflectance is a flat surface's at normal incidence, and the colour is that of its mirror reflection in daylight. They and ε are means over polarisations. The film is free-standing and has that mean ε, and the sunlight is AM1.5G. The sphere is far smaller than the wavelength, and a value for a range is a mean over photon energy.", "The lowest plasmon is taken as the first energy at which ε₁ rises through zero with an ε₂ under 2, or under 5 if that zero is sharp. The strongest peak of energy loss can lie far higher. Over 8 eV ε₁ often grazes zero, so the plasmon can be many eV wide, and another zero could have counted. Its energy hasn't been tested against measurement."], "structure": {"cell": {"a": 4.085, "c": 20.308}, "sites": [["Y", "2g", 0, 0, 0.1974], ["Y", "2g", 0, 0, 0.3992], ["Pd", "1c", 0.5, 0.5, 0], ["Pd", "2e", 0, 0.5, 0.5], ["Pd", "2h", 0.5, 0.5, 0.1958], ["Pd", "2h", 0.5, 0.5, 0.3985], ["Pd", "4i", 0, 0.5, 0.0945], ["Pd", "4i", 0, 0.5, 0.2977], ["Sn", "1a", 0, 0, 0]], "relaxed_in": "r²SCAN", "starting_structure": "a calculated one from the Alexandria database"}, "values": {"unscreened_plasma_energy_of_free_electrons_eV": 3.43, "least_unscreened_plasma_energy_over_polarisations_eV": 2.69, "polarisation_of_plasmon_and_onset": "across c", "lowest_plasmon_eV": 9.47, "interband_onset_eV": null, "reflectance_percent": {"450 nm": 58, "550 nm": 50, "633 nm": 49, "650 nm": 49}, "permittivity_at_633_nm": {"ε1": 8.2, "ε2": 20}, "interband_ε2": {"0.5 eV": 42, "0.75 eV": 25, "1 eV": 16, "1.25 eV": 13, "1.5 eV": 17, "2 eV": 19, "3 eV": 19, "5 eV": 10}, "colour_CIELAB": {"L*": 76, "a*": 2, "b*": -7, "C*": 7}, "sunlight_absorbed_by_an_opaque_piece_percent": 48, "daylight_through_a_10_nm_film_percent": 21, "width_of_hyperbolic_range_eV": 0.0, "absorption_of_a_small_sphere_in_water_um2_per_um3": {"400 to 700 nm": 10, "700 to 1350 nm": 5.6}, "mean_interband_ε2_from_800_to_2500_nm": 21}, "ground_state": {"method": "r²SCAN", "program": "dft", "energy_above_hull_meV_per_atom": 2, "magnetic_order": "none"}, "notes_on_the_results": {"notes": ["The free electrons' plasma energy is 3.43 eV (3.7 across c and 2.7 along c). The plasmon is given for light polarised across c, where the crystal conducts best. That polarisation's ε₁ first rises through zero at 0.93 eV, but with an ε₂ of 15 that is too damped to count as a plasmon. The lowest zero that is sharp, or has little loss, is the plasmon at 9.47 eV.", "Up to 8 eV, the mean ε₂ of the transitions between bands has local peaks of 26 at 2.7 eV and 12 at 4.3 eV. For light polarised across c, the ε₂ of the transitions between bands is already over 1 at 0.3 eV, the lowest energy that is looked at, so no onset is given. A clear window, in which it stays under 1 just above the plasmon, is looked for only where the plasmon lies under 5 eV.", "Between 0.5 and 5 eV, a small sphere of it in water absorbs with its most prominent peak at 3.80 eV, where its cross-section for each volume is 43 μm² per μm³ and ε is −1.5 + 8.1i for the polarisation that absorbs most. By 5 eV that cross-section has risen further, to 53. The sphere's plasmon needs ε₁ near −3.5 and a small ε₂.", "From 0.93 eV to 1.18 eV, ε₁ is negative for one polarisation and positive for another, and that is the widest of several such stretches. But to count as hyperbolic it has to be larger in size than ε₂ in both, and no such range is 0.05 eV wide. Within that stretch it comes nearest at 1.01 eV, where ε is 3.5 + 15i across c and −4.4 + 20i along c."]}, "run_times": {"this_property": ["r²SCAN single point with independent-particle optics (20 atoms, 256 k-points, 128-point k-mesh for the optics, 362 bands, k·p interpolation between the k-points): 2.6 min on 16 vCPUs (Intel Xeon)."]}}